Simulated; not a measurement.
{"formula": "CaF2", "space_group": "P-62m", "property": "orbital make-up of the electronic states", "method": {"name": "r²SCAN, with Löwdin's projections of the states", "program": "our DFT code", "known_error": "In our tests on 61 crystals, our DFT code and VASP agreed within 0.05 eV on a centre and 1 point on a share nine times in ten, but another choice of orbitals often changes a share by 10 to 60% of itself, and typically moves a centre by 0.1 eV, or by 0.3 for an early metal's d and 0.7 for a metal's p."}, "notes": ["Our DFT code projects the states on free atoms' orbitals, made orthogonal by Löwdin's method, and our own script averages over energy, so counts and shares are approximate.", "A shell's centre is the mean energy of the middle 80% of its filled states, over all its element's atoms, and its marks are the means around their 10% and 90% points. Its count includes its share of the bonds, so a formally empty shell has one too.", "What a shell has below the lowest energy that is counted, as in the 2s bands of N, O and F, is left out, so its count can be short.", "Energies are from the valence-band top, and states are counted down to −12 eV. A shell may have gaps between its marks, so its centre is a mean and needn't be a level. Weight in a distant band can pull a mark far out, and the centre too.", "The shares of the highest filled and the lowest empty state are means over any states that are degenerate with them. Those within 0.3 eV can differ, since a flatter band nearby can outweigh that state.", "The rest of the states lies in shells that aren't named, such as most elements' outer s, or in no orbital, as between the atoms. Most metals' empty p shells aren't projected on, so their neighbours' counts and shares take in part of that weight.", "The empty d shell of Ca is projected on for the shares, and not for the counts.", "The d shell of Ca is wide enough to take in part of the neighbours' states, so its weight in the filled states can be too high.", "The remaining notes are on the crystal's structure and ground state.", "The gap of a halide in r²SCAN is typically 25 to 35% too narrow, by our tests."], "values": {"filled_shells": {"F 2p": {"electrons_per_atom": 5.8, "centre_eV": -1.13, "lower_mark_eV": -2.3, "upper_mark_eV": -0.2}}, "shares_within_0.3_eV_of_the_valence_band_top_percent": {"F 2p": 98, "Ca 3d": 1, "the rest": 1}, "shares_within_0.3_eV_of_the_conduction_band_bottom_percent": {"Ca 3d": 72, "F 2p": 2, "the rest": 26}, "shares_of_the_highest_filled_state_percent": {"F 2p": 99, "Ca 3d": 1, "the rest": 1}, "shares_of_the_lowest_empty_state_percent": {"Ca 3d": 69, "F 2p": 1, "the rest": 30}}, "structure": {"cell": {"a": 6.007, "c": 3.489}, "sites": [["Ca", "1a", 0, 0, 0], ["Ca", "2d", "1/3", "2/3", 0.5], ["F", "3f", 0.4107, 0, 0], ["F", "3g", 0.7422, 0, 0.5]], "relaxed_in": "r²SCAN", "starting_structure": "a calculated one from the Open Quantum Materials Database"}, "ground_state": {"method": "r²SCAN", "program": "our DFT code", "energy_above_hull_meV_per_atom": 45, "magnetic_order": "none"}, "notes_on_the_results": {"notes": ["The remaining notes are on the crystal's structure and ground state.", "The crystal lies 45 meV per atom above another structure of this formula, a measured one (COD 2300449) in space group Fm-3m."]}, "run_times": {"this_property": ["Our DFT code, r²SCAN single point with density of states, 2 runs (9 atoms, 175 k-points, 1,936-point k-mesh for the density of states): 26 to 29 s each on 4 vCPUs (AMD EPYC).", "Of these, the runs added for the analysis of the shells (methods run: r²SCAN) used 1.7 vCPU-minutes.", "Of these, the runs added for the analysis of the band edges (methods run: r²SCAN) used 1.9 vCPU-minutes.", "A calculation may also rest on runs that weren't added for it."]}}